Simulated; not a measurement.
{"fragment": "CH2CHCHCHCCH", "formula": "C6H6", "face": "θ-CuAl₂(001)", "about": "Part of a network of reactions for the thermal atomic layer deposition of CuAl2 on itself. The slab was cut from the crystal at rev-vdW-DF2's lattice (a = 6.044, c = 4.870 Å), and is 7.1 Å thick, with its lowest 55% of atoms held and Al outermost. In rev-vdW-DF2 it had the lowest surface energy of 29 endings of 9 low-index faces that aren't polar, each in its smallest cell, at chemical potentials midway between those of the film's equilibria with its two neighbouring solids. In rev-vdW-DF2's tests of this slab with Cl, CO and an adatom, a finer k-mesh than the energies' moved an energy of adsorption by up to 0.07 eV (5.8%), a wider cell (where the site was the same) by 0.02 eV (1.8%), and more held layers by 0.10 eV (8.0%), where the percentages are of those energies' mean size. The film is taken to be this form of the crystal, though it may grow in another, or be amorphous.", "method": "Plane-wave PAW DFT. rev-vdW-DF2 made the structures and vibrations, from starts that learned potentials proposed, and r²SCAN+rVV10, optB88-vdW and RPBE are single points on those structures. optB88-vdW is close kin to rev-vdW-DF2, so their agreement shows little, and RPBE has no dispersion, so it binds large fragments too weakly. A star marks what is adsorbed. Each fragment is alone in its cell on a clean face, where a film that grows is crowded and rough. Energies are electronic, with no zero-point energy unless they say so. The slab is Al64Cu24, with its lowest 48 atoms held, in a cell of 1.46 nm² by 25 Å, with a dipole correction. Its k-mesh is 3×3 for structures and 3×3 for energies, which are extrapolated from a Gaussian smearing of 0.2 eV. Each energy had a search for lower electronic states. rev-vdW-DF2's also tested for a magnet, and the other methods have spin only where it found one. Free molecules and solids were relaxed in rev-vdW-DF2 too, in cells and meshes of their own, and each method has one cutoff for them and the slab. Atoms count as bonded within 1.22 times the sum of their covalent radii plus 0.1 Å, and hollows of different stacking aren't told apart. Wavenumbers are with the slab held still, so by the reduced mass the stretch of a bond to one of its atoms is too low, by up to about half where that atom is much the lighter.", "search": "The learned potential PET-MAD relaxed 112 starts, which were made by docking it at random sites. It then tried 96 changes to the lowest. Another learned potential relaxed 144 more starts. DFT relaxed 5 of the proposed structures.", "known_errors": ["Against 9 binding energies of H, O and small molecules on Ru, Rh and Ir, derived from measurements, the mean absolute error was 0.33 eV (29% of the mean size) in rev-vdW-DF2, 0.49 (43%) in r²SCAN+rVV10, 0.33 (29%) in optB88-vdW and 0.29 (25%) in RPBE. In rev-vdW-DF2, all of them were too strong. RPBE's error is mostly that of NH₃ and two alkanes, which it binds too weakly or not at all. In rev-vdW-DF2, 7 differences between them of over 0.2 eV (0.61 on average) were 25% off, and 100% had the right sign. So rev-vdW-DF2 missed our pass mark (0.2 eV and 25%, with differences under 50% off and 85% right in sign). Trends between faces are barely tested. No measured case had a halogen, a precursor or a large ligand, or was on Mo or a compound.", "A random 75 early fragments were searched again, about three times as hard and from another seed. In rev-vdW-DF2 that found a state over 0.1 eV lower (3% of a mean formation energy) in 6 of them, by at most 0.8 eV. The larger ones among them had had about 50 to 65 starts on PET-MAD, where later ones have 112."], "first_starts_that_became_something_else_on_PET-MAD": {"cyclo[CCHCH2CHCHCH]*": 1}, "adsorption_energy_eV": {"reaction": "CH2CHCHCHCCH(g) → CH2CHCHCHCCH*", "rev-vdW-DF2": -3.17, "r²SCAN+rVV10": -3.6, "optB88-vdW": -3.19, "RPBE": -1.89, "range": "1.71 eV, 58% of their mean size (0.43 eV without RPBE)", "signs": "agree"}, "formation_energy_eV": {"reaction": "6 CH4(g) → CH2CHCHCHCCH* + 9 H2(g)", "rev-vdW-DF2": 6.08, "r²SCAN+rVV10": 6.69, "optB88-vdW": 5.93, "RPBE": 7.82, "range": "1.89 eV, 29% of their mean size (0.76 eV without RPBE)", "signs": "agree"}, "desorption": {"about": "Whole, by detailed balance with an ideal gas, assuming that every collision sticks with no barrier, on 15 sites a nm². It may react sooner. The adsorbate's atoms vibrate harmonically on a rigid slab, with imaginary modes and those under 50 cm⁻¹ raised to that, which understates the entropy of what is loosely bound.", "°C": [200, 300, 400], "rev-vdW-DF2_zero_point_change_on_adsorbing_eV": 0.02, "free_energy_of_adsorption_at_10_Pa_eV": {"rev-vdW-DF2": [-1.61, -1.28, -0.96], "r²SCAN+rVV10": [-2.04, -1.71, -1.39], "optB88-vdW": [-1.63, -1.3, -0.98], "RPBE": [-0.34, 0.0, 0.32]}, "log10_rate_constant_per_s": {"rev-vdW-DF2": [-13.2, -7.4, -3.3], "r²SCAN+rVV10": [-17.8, -11.1, -6.5], "optB88-vdW": [-13.5, -7.5, -3.4], "RPBE": [0.4, 3.9, 6.3], "range": [18.2, 15.0, 12.8], "range_without_RPBE": [4.6, 3.7, 3.2]}}, "in_rev-vdW-DF2": {"bonded": "C to 2 Al (×3); C to 1 Al", "bonds_to_the_slab_Å": {"C1–Al(s)": [2.01, 2.08], "C3–Al(s)": [2.01, 2.54], "C8–Al(s)": [2.18], "C10–Al(s)": [2.1, 2.33]}, "own_bonds_Å": {"C1–C3": 1.43, "C3–C4": 1.42, "C4–C6": 1.39, "C6–C8": 1.44, "C8–C10": 1.53}, "bader_charge_e": -3.15, "bader_charges_e": {"C1": -1.2, "C3": -0.64, "C4": -0.04, "C6": -0.04, "C8": -0.45, "C10": -0.87}, "work_function_eV": {"clean": 4.06, "with_it": 3.87}, "largest_move_of_a_slab_atom_Å": 0.4, "wavenumbers_cm-1": "115 150 180 258 272 320 378 384 407 431 495 538 581 717 748 785 828 895 947 1006 1065 1074 1101 1133 1217 1250 1318 1340 1420 1478 2813 2897 2900 2976 2982 3039", "poses_and_their_eV_above_it_on_the_structures_mesh": [["C to 2 Al (×3); C to 1 Al", 0.0], ["C to 2 Al; C to 1 Al (×3)", 0.01], ["C to 2 Al; C to 1 Al (×2)", 0.12], ["C to 2 Al (×2); C to 1 Al (×3)", 0.27]], "structure_Å": "C1 0.00 0.00 1.45; H2 0.70 0.38 2.22; C3 -0.62 -1.27 1.71; C4 -0.20 -2.13 2.75; H5 0.59 -1.79 3.43; C6 -0.60 -3.46 2.86; H7 -0.02 -4.08 3.55; C8 -1.64 -4.13 2.14; H9 -1.92 -5.09 2.61; C10 -2.86 -3.34 1.68; H11 -3.77 -3.89 1.99; H12 -2.96 -2.38 2.22; Al(s) 1.12 -0.83 -0.09; Al(s) -0.93 1.25 0.19; Al(s) -1.80 -1.88 0.19; Al(s) -0.77 -4.92 0.31; Al(s) -3.70 -3.83 -0.18"}, "run_times": ["a search for a fragment's poses with the learned potential PET-MAD (100 atoms): 593 s on 16 vCPUs (AMD EPYC).", "relaxations with a learned potential, and not DFT (100 atoms): 26 s on one shared H100.", "rev-vdW-DF2 relaxation of a slab, 6 runs (88 to 100 atoms): 45 to 563 s each on 16 vCPUs (AMD EPYC, Intel Xeon).", "rev-vdW-DF2 single point on a slab, with a search for lower electronic states, 4 runs (88 to 100 atoms): 29 to 744 s each on 16 vCPUs (AMD EPYC, Intel Xeon).", "r²SCAN+rVV10 single point on a slab, with a search for lower electronic states, 2 runs (88 to 100 atoms): 112 to 116 s each on 16 vCPUs (AMD EPYC).", "optB88-vdW single point on a slab, with a search for lower electronic states, 2 runs (88 to 100 atoms): 32 to 73 s each on 16 vCPUs (AMD EPYC, Intel Xeon).", "RPBE single point on a slab, with a search for lower electronic states, 2 runs (88 to 100 atoms): 34 to 50 s each on 16 vCPUs (AMD EPYC).", "rev-vdW-DF2 force constants of an adsorbate by finite differences in the DFT code, 2 runs (100 atoms): 763 to 977 s each on 16 vCPUs (AMD EPYC)."]}